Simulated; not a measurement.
{"formula": "Fe2CrO5", "space_group": "Cmcm", "property": "refractive index and optical absorption", "method": {"name": "r²SCAN+U by independent particles, moved to HSE06's gap, without excitons, local fields, phonons or spin–orbit coupling", "program": "dft", "known_error": "We have no test on magnets, and in our tests on 54 other crystals with direct gaps over 1.2 eV, it missed the refractive index measured below the gap by 3% on average."}, "notes": ["The onsets share the error of HSE06's gap. In our tests on 44 magnetic insulators of 3d metals, HSE06 missed the measured gap, mostly an edge of absorption, by 0.7 eV on average, and was usually too wide.", "The remaining notes are on the crystal's structure and ground state.", "In our tests on oxides, the gap in r²SCAN with a U missed measured ones by 0.5 eV on average, and was about as often too wide as too narrow.", "r²SCAN+U can choose the wrong magnetic order, or give one to a crystal that really has none."], "caution": "Some of these results are doubtful; see the notes after them.", "structure": {"cell": {"a": 3.676, "b": 9.855, "c": 9.818}, "sites": [["Fe", "8f", 0, 0.1394, 0.0647], ["Cr", "4c", 0, 0.8213, 0.25], ["O", "4c", 0, 0.257, 0.25], ["O", "8f", 0, 0.0499, 0.6188], ["O", "8f", 0, 0.3049, 0.5838]], "relaxed_in": "r²SCAN+U (U = 2.5 eV on Fe and 1 eV on Cr)", "starting_structure": "a calculated one from the Alexandria database"}, "values": {"refractive_index_at_long_wavelengths": 2.34, "electronic_permittivity": 5.48, "refractive_index_at_589_nm": 2.67, "refractive_index_at_589_nm_by_polarisation": {"along a": 2.52, "along b": 2.61, "along c": 2.86}, "birefringence_at_long_wavelengths": 0.073, "birefringence_at_589_nm": 0.442, "abbe_number": null, "onset_of_direct_absorption_at_1_per_μm_eV": 2.18, "onset_above_band_gap_eV": 0.05, "onset_of_direct_absorption_at_10_per_μm_eV": 2.26, "direct_absorption_at_589_nm_per_μm": 0, "efficiency_of_an_ideal_solar_cell_0.5_μm_thick_by_direct_absorption_percent": 18.3}, "ground_state": {"method": "r²SCAN+U", "program": "dft", "energy_above_hull_meV_per_atom": 82, "magnetic_order": "antiferromagnetic"}, "notes_on_the_results": {"notes": ["Every transition is moved up by 1.26 eV, which makes the least direct gap 2.18 eV, as in HSE06. The band gap in HSE06 is 2.12 eV, and without phonons nothing is absorbed between the two.", "The transition across r²SCAN+U's least direct gap is weak: its Kane energy 2|p|²/m is 0.04 eV, as a mean over polarisations (0.02 along a, 0.06 along b and 0.05 along c). No transition at that point up to 3.0 eV higher has a mean Kane energy of 1 eV. But absorption is strong just above that gap, so the transition across the least direct gap doesn't describe the edge.", "Some polarisation reaches 1 per μm at 2.18 eV, and at 2.38 eV all of them do, a spread of 0.21 eV. By axis, it is first reached at 2.19 eV along a, 2.18 eV along b and 2.18 eV along c.", "Up to 9 eV, the mean ε₂, smoothed by 0.1 eV, has peaks of 2.0 at 2.3 eV and 7.0 at 5.9 eV.", "The mean index doesn't rise from 656 nm to 486, where it is 2.52 and 2.49, so it has no Abbe number.", "Sunlight (AM1.5G) offers 12.1 mA/cm² above the band gap of 2.12 eV, of which a film 500 nm thick on a mirror, with no reflection at its front, absorbs 10.9 by direct transitions. With only the radiative loss of a perfect absorber with that gap, a film's efficiency would be 18.3%. That is as uncertain as the absorption near the edge.", "The shift exceeds the gap that it corrects, so the strength of the absorption near the edge is uncertain. Where that absorption is strong, the index is uncertain too, even at long wavelengths. In a magnet one shift for all transitions is crude, and those within an ion's own shell, which colour many such crystals, are missing. Its magnetic order, with its orbitals, has less symmetry than the given structure, and so adds to any difference between polarisations. Domains, or warmth, would average that part out.", "The order of its spins splits polarisations that the given structure makes alike, so the spread of the onsets is unsure, and the birefringence may owe something to that order.", "The remaining notes are on the crystal's structure and ground state.", "Another structure of this formula, one from the Materials Project in space group C2/c, lies 22 meV per atom below the crystal.", "In its magnetic order, a distortion strains the crystal by up to 0.3% and shifts atoms by up to 0.01 Å, which is averaged out in the structure that is given."]}, "run_times": {"this_property": ["HSE06 single point with band energies (32 atoms, 24 k-points, bands at 7 k-points, spin-polarised): 2.9 min on 16 vCPUs (Intel Xeon).", "r²SCAN+U single point with independent-particle optics (32 atoms, 120 k-points, 295 bands, k·p interpolation between the k-points, spin-polarised): 4.5 min on 16 vCPUs (AMD EPYC).", "r²SCAN+U single point with independent-particle optics (32 atoms, 120 k-points, 1 k-point for the optics, 100 empty bands, spin-polarised): 1.9 min on 16 vCPUs (AMD EPYC).", "Together these used 2.5 vCPU-hours."]}}